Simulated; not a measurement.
{"formula": "Ni7PdSi8", "space_group": "P-1", "property": "vacancy", "of": {"defect": "Ni vacancy", "site": ["Ni", "2i", 0.4686, 0.1564, 0.6196], "charge": 0}, "method": {"name": "r²SCAN supercell, relaxed in a fixed cell", "program": "dft", "known_error": "In 25 pure metals the vacancy's energy was 0.3 eV from the measured one on average and up to 1.1 eV off; no alloy or metallic compound was checked, and of magnetic compounds only two oxides, whose O vacancies were 0.3 and 0.9 eV too high."}, "notes": ["It is in a supercell of 64 atoms that repeats every 8.8 Å.", "In the compound the chemical potential of Ni is at most its element's, and wherever it is lower, the vacancy costs less by as much.", "An element's sites are numbered in the order in which the structure lists them."], "values": {"formation_energy_with_its_atom_put_in_its_element_eV": 2.01, "the_same_with_no_atom_moved_eV": 2.33, "element_as": "ferromagnetic fcc Ni (space group Fm-3m)", "change_of_net_moment_muB": 0.0}, "structure": {"cell": {"a": 7.653, "b": 7.67, "c": 8.481, "alpha": 114.39, "beta": 114.27, "gamma": 94.95}, "sites": [["Ni", "2i", 0.029, 0.3393, 0.3773], ["Ni", "2i", 0.1616, 0.9668, 0.6213], ["Ni", "2i", 0.2247, 0.9147, 0.1267], ["Ni", "2i", 0.2777, 0.5907, 0.8701], ["Ni", "2i", 0.3405, 0.5273, 0.3751], ["Ni", "2i", 0.4137, 0.2195, 0.1277], ["Ni", "2i", 0.4686, 0.1564, 0.6196], ["Pd", "2i", 0.0921, 0.2783, 0.8748], ["Si", "2i", 0.064, 0.6349, 0.382], ["Si", "2i", 0.1118, 0.1894, 0.1309], ["Si", "2i", 0.1414, 0.0673, 0.3821], ["Si", "2i", 0.2111, 0.622, 0.1345], ["Si", "2i", 0.3063, 0.8897, 0.8744], ["Si", "2i", 0.3629, 0.4448, 0.6257], ["Si", "2i", 0.4016, 0.3053, 0.8747], ["Si", "2i", 0.4418, 0.8598, 0.6236]], "relaxed_in": "r²SCAN", "starting_structure": "an ordered model of a disordered alloy, made by putting other elements into a structure from the Materials Project or the Crystallography Open Database and relaxing it with the learned potential PET-OMat"}, "ground_state": {"method": "r²SCAN", "program": "dft", "energy_above_hull_meV_per_atom": 21, "magnetic_order": "none"}, "notes_on_the_results": {"notes": ["Of the sites that DFT relaxed, the cheapest is Ni7.", "Relaxing moves the nearest atoms: 6 Si by 0.03 to 0.18 Å inwards; 4 Ni by 0.01 Å outwards on average.", "A learned potential (PET-OMat) gave DFT its first guesses, and found no other low minimum by pushing the atoms around this vacancy. Also relaxed: Ni1, 0.01 eV higher (its largest move is Si's 0.19 Å); Ni4, 0.04 eV higher (its largest move is Si's 0.20 Å); Ni3, 0.04 eV higher (its largest move is Si's 0.18 Å); Ni5, 0.08 eV higher; Ni2, 0.12 eV higher; Ni6, 0.17 eV higher. Part of that comparison is only on the relaxation's coarser k-points."]}, "run_times": {"this_property": ["The learned potential PET-OMat, relaxations of a supercell with a vacancy (63 atoms, 7 defect positions): 96 s on 16 vCPUs (AMD EPYC).", "r²SCAN relaxation in a fixed cell, 8 runs (3×3×3 k-mesh): from 74 s to 92 s (both of those: 63 atoms, 4 steps) on 16 vCPUs (AMD EPYC), summing to 11 min.", "r²SCAN single point, 29 runs: from 14 s (32 atoms, 54 k-points) to 6.9 min (63 atoms, 200 k-points) on 16 vCPUs (AMD EPYC), summing to 75 min.", "Together these used 23 vCPU-hours.", "Its runs, timed or not, include those on the perfect crystal, but not any shared ones behind its element's energy."]}}